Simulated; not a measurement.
{"formula": "C17H12F12N12", "space_group": "I-4", "property": "Bader charges", "method": {"name": "r²SCAN+rVV10, with Bader's analysis of the density", "program": "our DFT code", "known_error": "In our tests on over 100 crystals, our DFT code's and VASP's mean charges of an element differed by 0.01 e in the median, and by about 0.3 e at most, in perchlorates, where our DFT code's match a calculation with all the electrons."}, "notes": ["Sites are numbered by element in the order of the structure's list, and are given only where an element's atoms differ by 0.05 e or more.", "A Bader charge is not an oxidation state: in a salt it's usually smaller, and in an alloy it also counts how the atoms share the space.", "Our own script averages the atoms' charges, and gives any maximum of the density on a bond between two like atoms of a non-metal or metalloid to those atoms.", "The remaining notes are on the crystal's structure and ground state.", "In a crystal of molecules, the gap in r²SCAN+rVV10 was typically 35 to 45% narrower than by G₀W₀ in our tests."], "values": {"mean_charges_e": {"C": 0.76, "H": 0.12, "N": -0.52, "F": -0.67}, "charges_of_unlike_sites_e": {"C1": 0.07, "C2": 1.86, "C3": 0.35, "C4": 0.48, "C5": 0.53, "H1": 0.1, "H2": 0.09, "H3": 0.17, "N1": -0.88, "N2": -0.1, "N3": -0.6}, "mean_basin_volumes_Å3": {"C": 7.2, "H": 5.6, "N": 12.8, "F": 15.5}}, "structure": {"cell": {"a": 11.66, "c": 7.951}, "sites": [["C", "2a", 0, 0, 0], ["C", "8g", 0.0293, 0.3036, 0.4546], ["C", "8g", 0.0665, 0.9198, 0.8809], ["C", "8g", 0.0993, 0.7102, 0.9285], ["C", "8g", 0.154, 0.3223, 0.473], ["H", "8g", 0.0091, 0.8859, 0.7852], ["H", "8g", 0.032, 0.1342, 0.1821], ["H", "8g", 0.0341, 0.682, 0.8425], ["N", "8g", 0.1186, 0.8214, 0.9621], ["N", "8g", 0.1664, 0.2045, 0.9249], ["N", "8g", 0.2315, 0.2602, 0.3849], ["F", "8g", -0.007, 0.3199, 0.2954], ["F", "8g", -0.0021, 0.1957, 0.4963], ["F", "8g", 0.03, 0.6239, 0.5534]], "relaxed_in": "r²SCAN+rVV10", "starting_structure": "a measured one from the Crystallography Open Database"}, "ground_state": {"method": "r²SCAN+rVV10", "program": "our DFT code", "energy_above_hull_meV_per_atom": 316, "magnetic_order": "none"}, "notes_on_the_results": {"notes": ["The basins leave out 2% of the cell, where the density is under 0.001 electrons per bohr³.", "The remaining notes are on the crystal's structure and ground state.", "Its volume ends 7% smaller than in the measured structure from which it began. The calculation leaves out thermal and zero-point expansion."]}, "run_times": {"this_property": ["Our DFT code, r²SCAN+rVV10 single point with Bader charges (53 atoms, 96 k-points): 35 s on 16 vCPUs (AMD EPYC)."]}}